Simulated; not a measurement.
{"formula": "Nd(IO3)3", "space_group": "P2_1/c", "property": "point defect", "of": {"defect": "Cl on O's site", "site": ["O", "4e", 0.3338, 0.5892, 0.8829]}, "method": {"name": "HSE06 supercell at one k-point, with the atoms held where r²SCAN left them after a search in PBEsol, and corrected for its size", "program": "VASP 6.6.1, with our DFT code for the band gap and the permittivities, and pydefect 0.10.1 for the correction"}, "notes": ["Only the nearest neighbours are listed, so longer bonds may be left out.", "The remaining notes are on the crystal's structure and ground state.", "Nd is calculated as trivalent, with its 4f electrons held in the core, so their moment and levels are left out. Its PAW file is pslibrary's, regenerated with an added f projector that was set by agreement with VASP.", "The gap in r²SCAN is usually too narrow, but the 4f levels that are left out, above all Pr's and Tb's, can really lie inside a wide gap, and make the real one narrower still.", "The ground state's values with spin–orbit coupling are our DFT code's without it, plus the changes that VASP finds in r²SCAN, since our DFT code can't add it with our PAW files that hold 4f electrons in the core."], "caution": "Some of these results are doubtful; see the notes after them.", "values": {"host_band_gap_eV": 4.91, "stable_charges": [1, -1], "further_charges_may_be_stable": true, "transition_levels": [{"charges": "+1/-1", "above_valence_band_eV": 2.49, "below_conduction_band_eV": 2.42}]}, "structure": {"cell": {"a": 8.866, "b": 5.947, "c": 16.839, "beta": 114.56}, "sites": [["Nd", "4e", 0.1396, 0.2313, 0.0996], ["I", "4e", 0.0703, 0.1863, 0.3507], ["I", "4e", 0.3591, 0.6393, 0.5225], ["I", "4e", 0.4168, 0.5916, 0.801], ["O", "4e", 0.0609, 0.0528, 0.703], ["O", "4e", 0.0931, 0.0894, 0.458], ["O", "4e", 0.0952, 0.609, 0.67], ["O", "4e", 0.1349, 0.5975, 0.4911], ["O", "4e", 0.3338, 0.5892, 0.8829], ["O", "4e", 0.3428, 0.1834, 0.2548], ["O", "4e", 0.3595, 0.0859, 0.9471], ["O", "4e", 0.3702, 0.5003, 0.1329], ["O", "4e", 0.4028, 0.0304, 0.1194]], "relaxed_in": "r²SCAN", "starting_structure": "a calculated one from the Materials Project"}, "ground_state": {"method": "r²SCAN", "program": "our DFT code", "energy_above_hull_meV_per_atom": 0, "magnetic_order_without_4f_moments": "none"}, "notes_on_the_results": {"notes": ["Charges from +1 to −1 were calculated, in a supercell of 104 atoms whose images lie 10.7 Å apart. There, at one mean-value k-point, away from Γ, VASP relaxed 13 defect structures with PBEsol, and then, with r²SCAN, the best at each charge that the defect held. A relaxation stops, often at its first step in the second functional, once it is predicted to gain under 4 meV more in the first or 8 meV in the second, and that gain is counted. One that runs out of steps may have up to 50 meV left. The size correction (after Kumagai and Oba) uses a static permittivity of 8.8 to 15.2 by axis. Of three sites it is on the one that is lowest at a charge of +1, by 0.57 and 0.81 eV in PBEsol. Its other charges were started only there, and on another site its levels may differ. Of the nine sites that O has, only three were calculated.", "VASP then ran HSE06 on three of the defect's structures and on the perfect cell, with the atoms held. Those are the states that were stable in r²SCAN or might become so, and the hybrid hasn't tested any other charge. The valence-band top is the perfect cell's highest level, moved by r²SCAN's step from its k-point to the true top, and the gap of 4.9 eV is HSE06's by our DFT code. These values leave out spin–orbit coupling, which narrows the ground state's gap by 0.09 eV. The 4f electrons of Nd are held in the core, so any band edge, level or trapping that they would bring is left out.", "As the Fermi level rises through the gap, the defect's charge goes from +1 to −1. (+1/−1) lies 2.49 eV above the valence-band top and 2.42 eV below the conduction-band bottom. It takes more than one electron at once, but there the charge 0 lies 0.08 eV higher, so near that a negative U isn't shown.", "Counting from the valence-band top, the study from r²SCAN's energies, in the same gap, has (+1/−1) at 2.55 eV.", "At a charge of +1, it has 3 I at 2.52 to 2.95 Å and 1 O at 2.97 Å, where O had 3 I at 1.81 to 2.78 Å and 1 O at 2.73 Å, and one I atom has moved 0.7 Å away from the defect's site. At a charge of −1, it has 5 I at 2.86 to 3.40 Å, 7 O at 2.92 to 3.09 Å and 1 Nd at 3.12 Å, where O had 3 I at 1.81 to 2.78 Å and 2 O at 3.09 to 3.12 Å, and lies 1.6 Å off the site.", "At a charge of −1, HSE06 leaves a force of 0.7 eV/Å, net of any in the perfect cell, on an atom, so that state might gain up to some tenths of an eV by relaxing.", "HSE06 often makes so wide a gap too narrow, by a few tenths of an eV or, in the widest, by over 2 eV, so levels may lie further from one edge or both than is given, and one just inside the true gap may be missed."], "on_the_method": {"known_error": "Twenty donors' levels were 0.13 eV from measured ones on average, but the eight deeper than 0.1 eV were 0.3 off and the worst 1.2."}}, "run_times": {"this_property": ["Our DFT code, r²SCAN single point (52 atoms, 12 k-points): 10 s on 16 vCPUs (AMD EPYC).", "Our DFT code, HSE06 single point with band energies (52 atoms, 8 k-points, bands at 2 k-points): 5.0 min on 32 vCPUs (Intel Xeon).", "Our DFT code, r²SCAN single point with band energies (52 atoms, 30 k-points, bands at 4 k-points): 18 s on 16 vCPUs (Intel Xeon).", "Our DFT code, r²SCAN DFPT Γ-point phonons, permittivity and Born charges with their ground state (52 atoms, 12 k-points, 48-point k-mesh for the field's response in a reduced basis): 86 min on 16 vCPUs (AMD EPYC).", "pydefect, finite-size charge corrections, 14 runs: 2 to 4 s each on 4 vCPUs, summing to 36 s.", "Its runs, timed or not, include those on the perfect crystal, and the semilocal search for the defect's structures."]}}